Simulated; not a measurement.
{"formula": "V3RhIr2", "space_group": "P4/mmm", "property": "a calculation that gave no result", "of": {"calculation": "the spins' linear response", "settings": {"transition": "Curie", "functional": "r2SCAN"}}, "method": {"name": "the spins' linear response, for the crystal as relaxed in r²SCAN", "program": "dft"}, "caution": "The crystal's structure or ground state is in some doubt; see the notes after the results.", "structure": {"cell": {"a": 2.752, "c": 10.831}, "sites": [["V", "1a", 0, 0, 0], ["V", "2g", 0, 0, 0.3331], ["Rh", "1d", 0.5, 0.5, 0.5], ["Ir", "2h", 0.5, 0.5, 0.1693]], "relaxed_in": "r²SCAN", "starting_structure": "a calculated one from the Alexandria database"}, "ground_state": {"method": "r²SCAN", "program": "dft", "energy_above_hull_meV_per_atom": 49, "magnetic_order": "ferromagnetic", "kind_of_order_is_decided_in_this_method": false}, "notes_on_the_results": {"notes": ["The calculation in r²SCAN gave no ordering temperature. The response couldn't be completed, as happens where a moment dies on the finer mesh or the state is unstable, so there are no values.", "The remaining notes are on the crystal's structure and ground state.", "The magnetic order is undecided, since the lowest states are too close to rank with confidence. DFT often gives a metal weak moments that the real one lacks, so this one's may not be real."]}, "run_times": {"this_calculation": ["r²SCAN single point (6 atoms, 196 k-points, spin-polarised, light settings): 7 s on 4 vCPUs (AMD EPYC).", "r²SCAN single point with exchange couplings, stopped by an error (6 atoms, 1,350 k-points, spin-polarised): 2.0 min on 16 vCPUs (AMD EPYC).", "Together these used 33 vCPU-minutes."]}}